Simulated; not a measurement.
{"formula": "LaNi9In2", "space_group": "P4/mbm", "property": "magnetic moments under pressure", "method": {"name": "r²SCAN, from cells of slightly less and more volume with the shape and atoms relaxed, at 0 K", "program": "dft", "known_error": "In our tests of r²SCAN on three strongly magnetic metals, the net moment's fall with pressure was within 12% of the measured one in two of them, but three times too small in YFe₂, and in 29 crystals whose d ln m/d ln V was 1 or more, another meta-GGA found no magnetic order in half, and typically differed by a factor of two in the rest."}, "notes": ["The remaining notes are on the crystal's structure and ground state.", "r²SCAN can give a metal moments that are too large, or that the real one lacks, and can choose the wrong order."], "values": {"log_moment_slope_with_log_volume": 1.84, "hydrostatic_bulk_modulus_GPa": 146}, "structure": {"cell": {"a": 8.23, "c": 4.892}, "sites": [["La", "2a", 0, 0, 0], ["Ni", "2c", 0, 0.5, 0.5], ["Ni", "8j", 0.0671, 0.2104, 0.5], ["Ni", "8k", 0.1756, 0.6756, 0.2543], ["In", "4g", 0.3766, 0.8766, 0]], "relaxed_in": "r²SCAN", "starting_structure": "a calculated one from the Materials Project"}, "ground_state": {"method": "r²SCAN", "program": "dft", "energy_above_hull_meV_per_atom": 0, "magnetic_order": "antiferromagnetic"}, "notes_on_the_results": {"notes": ["With 2% less and more volume (steps of 0.02 in ln V), and the shape and atoms relaxed, in the same magnetic order, the pressure changes by +3.05 and −2.77 GPa, which is a bulk modulus of 146 GPa. Each 1% of volume changes a by 0.31% and c by 0.39%.", "The integral of the spin density's size, which is 0.48 μB per atom, changes by −3.79% when squeezed and by +3.56% when stretched, so d ln m/d ln V is 1.84."]}, "run_times": {"this_property": ["r²SCAN relaxation in a fixed cell, 5 runs (48 atoms, 150 k-points, spin-polarised): from 2.2 min (1 step) to 4.2 min (3 steps) on 16 vCPUs, summing to 17 min."]}}